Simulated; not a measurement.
{"material": "amorphous SiO₂/largely crystalline HfO₂ with an oxide layer of 50% Sr and 50% Y", "family": "dipole layers between amorphous silica and largely crystalline hafnia", "design": {"dopant": "Sr", "codopant": "Y", "share": 50}, "added_cations_1e14_per_cm2": {"Sr": 3.63, "Y": 3.63}, "method": "Learned potentials made this structure. NEP89 quenched the two films, and PET-MAD relaxed them, and then, with every mass set to 25 u, melted the middle of the stack at 5000 K, held it at 3200 K for 4.5 ps, cooled it to 1400 K in 9 ps and then to 100 K, and relaxed it. r²SCAN at 500 eV (PAW, Γ point, dipole correction) then relaxed it for up to 12 steps, towards 0.12 eV/Å. Atoms tagged 0 stayed where the potentials put them, and those tagged 2 moved as one body. The undoped stacks' and crystalline oxides' values were calculated beforehand in the DFT code, with the same PAW files. A threshold shift is the vacuum step of a blank, which is the same stack with a layer of HfO₂, less this stack's.", "check_against_measurements": "This method missed its check: for six elements, differences between mean shifts were 0.32 V off, where 0.25 was allowed and predicting no change gives 0.44. That supports a large change's direction, and not its size. The other quantities are unchecked. Measured with Sr alone, in other stacks: the most negative of five caps of unknown dose (Kirsch et al., Applied Physics Letters, 2008), whose shifts were 0.25 to 0.6 V in size (Sivasubramani et al., VLSI Symposium 2007). Measured with Y alone, in other stacks: −0.14 V for 0.1 nm of its oxide, and −0.22 V for 0.7 nm (Zheng et al., IEEE Transactions on Electron Devices, 2022).", "limits": "There is no silicon channel, gate metal or fixed charge, and the layer was put at the interface by hand. The potentials have no explicit long-range electrostatics. PET-MAD's energies favour large dipoles more than r²SCAN's do, so it probably exaggerates differences between layers. The slab's free faces can set its gap. The melt's height is fixed by an assumed volume for each oxide, which the added thickness mostly repeats.", "note": "This is one small glass. Its step scatters from glass to glass by 0.6 to 1.2 V, depending on the layer, so only the mean of many is a prediction. A state's shares are as the DFT code divides it among the atoms, and another division would give other shares.", "zero_of_the_shifts": "The blank only adds HfO₂ to HfO₂, which should shift nothing, yet its vacuum step lies 0.26 ± 0.05 V from that of the stack with no layer, for an unknown cause. So the zero of these shifts is unsure by about that much, and those from the blank were mostly more negative than the measured ones.", "threshold_shift_of_all_cells_V": {"mean": -0.611, "standard_error": 0.078, "cells": 128, "mean_from_the_stack_with_no_layer": -0.346}, "r2SCAN": {"vacuum_step_hafnia_less_silica_eV": 0.073, "slab_gap_eV": 3.709, "highest_filled_state_shares": {"O": 0.94, "Si": 0.0, "Hf": 0.05, "Sr": 0.0, "Y": 0.01}, "lowest_empty_state_shares": {"O": 0.71, "Si": 0.19, "Hf": 0.0, "Sr": 0.05, "Y": 0.05}, "threshold_shift_V": -1.218, "largest_force_left_eV_per_angstrom": 0.775, "dopants": {"Sr": {"effective_coordination_number": 5.51, "oxygen_bond_angstrom": 2.535, "share_of_its_oxygens_on_Si": 0.57, "share_of_its_oxygens_on_Hf": 0.43}, "Y": {"effective_coordination_number": 4.43, "oxygen_bond_angstrom": 2.24, "share_of_its_oxygens_on_Si": 0.61, "share_of_its_oxygens_on_Hf": 0.39}}, "Si_O_Si_bridges": 39, "oxygens_on_one_Si": 18, "O_O_bonds": 0}, "structure_from_the_learned_potentials": {"cell_angstrom": [10.5, 10.5, 29.0], "elements": "O O O O O O O O O Si O O Si Si O Si Si Si O O O O O O O Si O O O O O Si O O O O O O O O O O Si Si Si O Si O O O Si O O O Si Si O O Si Si Si O Si O Si Si O O Si O Si Si O Hf O O Hf Hf Hf O O Hf Hf O O O O Hf O O O O Hf Hf Hf Hf Hf O O O O Hf Hf O O O Hf O Hf O O O Hf Hf O O Hf O O Hf O Hf O O O Hf Hf O O O O O O Hf O O O O O O O O O O O Sr Sr Y O O O Sr O O O Y O O Y Y Sr O", "tags": "011011101101010001010010001001110010000111001101111111010001000001001111211122121221111211221111112221122222122211212222221212211111221222121111111111111111111111", "positions_angstrom": [[2.528, 2.356, 7.668], [6.108, 8.922, 10.299], [9.393, 10.274, 10.693], [9.384, 2.866, 5.395], [2.532, 8.721, 13.315], [9.157, 0.583, 13.031], [6.147, 1.529, 15.607], [5.701, 1.542, 8.053], [5.195, 2.029, 10.533], [2.278, 8.296, 9.625], [9.777, 0.232, 5.664], [9.661, 7.778, 9.945], [1.121, 2.605, 8.442], [9.201, 9.692, 12.272], [4.651, 5.591, 5.125], [5.046, 5.304, 8.279], [5.757, 1.38, 6.44], [10.026, 9.298, 9.562], [10.267, 6.33, 7.48], [7.806, 8.87, 12.351], [6.161, 8.542, 7.782], [0.676, 4.146, 8.285], [7.334, 6.767, 10.766], [8.3, 8.687, 6.113], [2.06, 7.514, 8.266], [2.782, 2.344, 6.049], [2.099, 7.524, 11.038], [6.246, 7.569, 5.339], [6.214, 5.723, 7.247], [10.492, 8.734, 12.507], [1.18, 9.515, 9.635], [8.929, 6.488, 10.695], [2.756, 3.814, 5.361], [6.211, 10.37, 5.966], [7.71, 2.417, 9.888], [10.495, 1.789, 7.6], [9.468, 9.701, 8.119], [2.093, 6.323, 5.956], [4.251, 1.66, 5.827], [3.764, 8.978, 9.359], [1.019, 2.129, 9.963], [3.788, 2.212, 14.905], [6.706, 8.83, 6.285], [8.045, 3.649, 5.981], [6.65, 8.018, 11.568], [5.704, 2.307, 13.135], [3.29, 5.213, 5.944], [4.343, 2.228, 17.69], [3.436, 1.364, 12.149], [4.829, 6.658, 9.208], [1.39, 7.908, 12.6], [5.647, 4.041, 9.059], [5.877, 4.089, 15.169], [9.437, 6.186, 12.135], [1.117, 7.121, 6.994], [5.322, 2.694, 14.691], [1.428, 1.684, 5.4], [7.371, 4.934, 5.153], [9.78, 4.975, 8.246], [4.529, 2.54, 11.989], [6.162, 5.963, 5.642], [6.855, 2.518, 6.004], [9.676, 9.382, 6.548], [8.59, 4.231, 7.421], [10.389, 1.69, 5.968], [5.27, 8.246, 9.105], [3.717, 4.89, 7.474], [0.492, 8.458, 6.303], [5.115, 1.079, 16.823], [9.226, 5.215, 9.726], [6.213, 2.529, 9.36], [8.414, 6.755, 16.638], [3.579, 9.121, 23.875], [3.429, 4.416, 18.619], [0.217, 0.657, 19.973], [5.402, 7.653, 12.464], [1.83, 2.72, 23.445], [1.831, 7.969, 23.442], [0.046, 4.397, 18.019], [7.082, 6.68, 23.811], [3.71, 0.342, 20.251], [3.579, 5.305, 22.344], [5.33, 7.968, 23.443], [8.782, 0.192, 18.228], [0.362, 0.829, 16.327], [5.149, 5.477, 18.23], [6.991, 2.738, 19.739], [0.084, 0.056, 22.344], [10.397, 8.113, 19.644], [6.921, 6.477, 16.138], [0.078, 3.871, 23.868], [5.329, 9.436, 22.055], [2.155, 1.544, 19.794], [5.364, 1.688, 19.74], [5.418, 6.818, 19.736], [0.304, 10.129, 17.914], [5.018, 5.716, 16.108], [7.065, 5.631, 20.233], [0.081, 6.681, 23.811], [3.582, 1.431, 23.817], [1.831, 4.185, 22.053], [7.188, 9.39, 18.626], [3.466, 8.956, 17.739], [8.833, 9.44, 22.051], [1.833, 1.458, 21.863], [8.834, 6.71, 21.857], [8.83, 2.718, 23.438], [0.081, 9.123, 23.869], [8.644, 1.617, 19.711], [7.078, 3.869, 23.864], [5.327, 1.456, 21.857], [7.082, 1.43, 23.808], [8.801, 6.758, 19.739], [1.588, 7.057, 19.777], [5.33, 6.708, 21.859], [9.542, 6.624, 15.491], [5.329, 2.719, 23.438], [8.83, 4.188, 22.05], [8.836, 1.46, 21.855], [0.08, 5.304, 22.343], [1.833, 6.707, 21.86], [7.081, 0.053, 22.342], [8.438, 8.12, 17.572], [3.58, 3.872, 23.871], [1.44, 8.532, 17.388], [7.08, 5.305, 22.343], [3.58, 0.054, 22.348], [10.456, 5.457, 20.168], [3.739, 2.94, 20.041], [1.726, 5.726, 18.274], [3.574, 5.677, 20.251], [7.267, 8.065, 20.078], [1.833, 9.433, 22.051], [8.832, 7.971, 23.439], [9.445, 2.897, 18.475], [3.58, 6.68, 23.815], [0.081, 1.43, 23.815], [5.328, 4.186, 22.048], [3.217, 8.133, 19.571], [7.081, 9.121, 23.868], [7.052, 0.219, 20.258], [3.864, 7.447, 16.6], [1.684, 3.1, 18.472], [8.946, 5.723, 17.875], [4.081, 4.072, 11.902], [3.152, 0.868, 9.898], [9.026, 1.868, 15.188], [2.169, 2.361, 16.377], [4.172, 10.368, 16.313], [1.375, 6.41, 13.244], [3.329, 4.47, 16.604], [1.838, 6.588, 15.829], [2.182, 0.397, 18.142], [0.385, 3.983, 16.056], [9.524, 3.282, 13.102], [10.042, 5.212, 13.874], [3.942, 6.006, 14.478], [6.015, 0.515, 18.039], [9.41, 2.173, 11.301], [3.789, 6.128, 12.509], [4.205, 10.211, 13.812], [5.438, 8.422, 18.395]]}, "structure_after_r2SCAN": {"cell_angstrom": [10.5, 10.5, 29.0], "elements": "O O O O O O O O O Si O O Si Si O Si Si Si O O O O O O O Si O O O O O Si O O O O O O O O O O Si Si Si O Si O O O Si O O O Si Si O O Si Si Si O Si O Si Si O O Si O Si Si O Hf O O Hf Hf Hf O O Hf Hf O O O O Hf O O O O Hf Hf Hf Hf Hf O O O O Hf Hf O O O Hf O Hf O O O Hf Hf O O Hf O O Hf O Hf O O O Hf Hf O O O O O O Hf O O O O O O O O O O O Sr Sr Y O O O Sr O O O Y O O Y Y Sr O", "tags": "011011101101010001010010001001110010000111001101111111010001000001001111211122121221111211221111112221122222122211212222221212211111221222121111111111111111111111", "positions_angstrom": [[2.528, 2.356, 7.668], [6.266, 8.905, 10.24], [9.493, 10.3, 10.699], [9.384, 2.866, 5.395], [2.547, 8.775, 13.535], [9.37, 0.568, 13.066], [6.988, 2.119, 15.388], [5.701, 1.542, 8.053], [5.195, 1.989, 10.518], [2.359, 8.382, 9.558], [9.777, 0.232, 5.664], [9.774, 7.792, 9.936], [1.121, 2.605, 8.442], [9.385, 9.691, 12.277], [4.651, 5.591, 5.125], [5.046, 5.304, 8.279], [5.757, 1.38, 6.44], [10.085, 9.323, 9.549], [10.267, 6.33, 7.48], [7.954, 8.912, 12.343], [6.161, 8.542, 7.782], [0.676, 4.146, 8.285], [7.505, 6.758, 10.868], [8.3, 8.687, 6.113], [2.06, 7.514, 8.266], [2.782, 2.344, 6.049], [2.347, 7.741, 11.036], [6.246, 7.569, 5.339], [6.214, 5.723, 7.247], [10.677, 8.719, 12.42], [1.235, 9.576, 9.552], [9.098, 6.491, 10.723], [2.756, 3.814, 5.361], [6.211, 10.37, 5.966], [7.704, 2.435, 9.872], [10.495, 1.789, 7.6], [9.468, 9.701, 8.119], [2.093, 6.323, 5.956], [4.251, 1.66, 5.827], [3.843, 9.056, 9.282], [1.028, 2.163, 9.98], [4.597, 2.743, 14.736], [6.706, 8.83, 6.285], [8.045, 3.649, 5.981], [6.814, 8.059, 11.537], [6.367, 2.656, 12.847], [3.29, 5.213, 5.944], [5.173, 2.69, 17.488], [4.046, 1.082, 12.522], [4.862, 6.666, 9.23], [1.605, 7.935, 12.59], [5.619, 4.038, 9.07], [6.614, 4.637, 14.697], [9.749, 6.134, 12.081], [1.117, 7.121, 6.994], [6.109, 3.166, 14.4], [1.428, 1.684, 5.4], [7.371, 4.934, 5.153], [9.78, 4.975, 8.246], [4.868, 2.436, 12.116], [6.162, 5.963, 5.642], [6.855, 2.518, 6.004], [9.676, 9.382, 6.548], [8.59, 4.231, 7.421], [10.389, 1.69, 5.968], [5.313, 8.268, 9.117], [3.717, 4.89, 7.474], [0.492, 8.458, 6.303], [5.935, 1.596, 16.55], [9.243, 5.228, 9.717], [6.201, 2.511, 9.357], [9.18, 7.229, 16.309], [4.453, 9.556, 23.596], [4.284, 4.812, 18.366], [1.079, 1.052, 19.703], [5.512, 7.758, 12.376], [2.704, 3.155, 23.165], [2.704, 8.404, 23.163], [0.876, 4.839, 17.807], [7.956, 7.115, 23.532], [4.598, 0.735, 19.949], [4.453, 5.74, 22.065], [6.204, 8.404, 23.164], [9.641, 0.656, 17.93], [1.234, 1.072, 16.148], [5.9, 6.033, 17.881], [7.85, 3.165, 19.473], [0.957, 0.491, 22.064], [11.164, 8.572, 19.36], [7.682, 6.886, 15.856], [0.952, 4.306, 23.589], [6.202, 9.871, 21.776], [3.042, 1.955, 19.528], [6.23, 2.107, 19.475], [6.203, 7.293, 19.44], [1.147, 10.452, 17.811], [5.713, 6.162, 15.772], [7.905, 6.056, 19.949], [0.955, 7.116, 23.532], [4.455, 1.866, 23.538], [2.704, 4.62, 21.774], [8.036, 9.837, 18.266], [4.354, 9.422, 17.514], [9.706, 9.875, 21.772], [2.706, 1.893, 21.584], [9.707, 7.146, 21.578], [9.704, 3.153, 23.158], [0.955, 9.558, 23.589], [9.48, 2.042, 19.467], [7.951, 4.304, 23.585], [6.2, 1.892, 21.578], [7.955, 1.865, 23.529], [9.608, 7.141, 19.519], [2.423, 7.542, 19.413], [6.204, 7.143, 21.58], [10.276, 6.993, 15.148], [6.202, 3.154, 23.159], [9.703, 4.623, 21.77], [9.709, 1.895, 21.576], [0.953, 5.74, 22.063], [2.706, 7.142, 21.58], [7.954, 0.488, 22.063], [9.227, 8.716, 17.01], [4.454, 4.307, 23.591], [2.352, 8.788, 17.472], [7.953, 5.74, 22.063], [4.454, 0.489, 22.069], [11.33, 5.904, 19.861], [4.587, 3.34, 19.81], [2.588, 6.119, 18.008], [4.464, 6.051, 19.985], [8.113, 8.493, 19.686], [2.707, 9.868, 21.772], [9.705, 8.406, 23.16], [10.286, 3.346, 18.256], [4.454, 7.115, 23.535], [0.954, 1.865, 23.535], [6.201, 4.621, 21.769], [4.222, 8.447, 19.314], [7.954, 9.556, 23.589], [7.914, 0.636, 19.954], [4.651, 8.121, 16.031], [2.51, 3.505, 18.221], [9.807, 6.271, 17.578], [4.102, 3.86, 11.997], [3.035, 0.87, 10.388], [9.638, 1.804, 15.262], [2.936, 2.729, 16.12], [4.99, 10.876, 16.081], [1.766, 6.37, 13.042], [4.174, 4.888, 16.367], [2.474, 7.014, 15.592], [3.044, 0.74, 17.911], [1.168, 4.386, 15.838], [9.83, 3.276, 13.154], [10.501, 5.229, 13.849], [4.404, 6.283, 14.252], [6.889, 0.988, 17.716], [9.347, 2.222, 11.416], [4.026, 5.994, 12.34], [4.737, 9.575, 13.948], [6.287, 8.869, 18.018]]}, "run_times": ["melt and quench of 2 cells with the learned potential PET-MAD, 64 runs (162 atoms): 1,998 to 7,492 s each on 4 vCPUs (AMD EPYC, Intel Xeon).", "r²SCAN relaxation, 128 runs (162 atoms): 122 to 1,138 s each on 16 vCPUs (AMD EPYC, Intel Xeon).", "HSE06 single point, 4 runs (162 atoms): 464 to 1,174 s each on 16 vCPUs (AMD EPYC, Intel Xeon)."]}